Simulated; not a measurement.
{"formula": "Mg(BH4)2", "space_group": "F222", "property": "orbital make-up of the electronic states", "method": {"name": "r²SCAN, with Löwdin's projections of the states", "program": "our DFT code", "known_error": "In our tests on 61 crystals, our DFT code and VASP agreed within 0.05 eV on a centre and 1 point on a share nine times in ten, but another choice of orbitals often changes a share by 10 to 60% of itself, and typically moves a centre by 0.1 eV, or by 0.3 for an early metal's d and 0.7 for a metal's p."}, "notes": ["Our DFT code projects the states on free atoms' orbitals, made orthogonal by Löwdin's method, and our own script averages over energy, so counts and shares are approximate.", "A shell's centre is the mean energy of the middle 80% of its filled states, over all its element's atoms, and its marks are the means around their 10% and 90% points. Its count includes its share of the bonds, so a formally empty shell has one too.", "Energies are from the valence-band top, and states are counted down to −12 eV, or −17 for B 2p. A shell may have gaps between its marks, so its centre is a mean and needn't be a level. Weight in a distant band can pull a mark far out, and the centre too.", "The shares of the highest filled and the lowest empty state are means over any states that are degenerate with them. Those within 0.3 eV can differ, since a flatter band nearby can outweigh that state.", "The remaining notes are on the crystal's structure and ground state.", "The gap in r²SCAN is typically 20 to 30% too narrow, by our tests."], "caution": "Some of these results are doubtful; see the notes after them.", "structure": {"cell": {"a": 9.923, "b": 11.491, "c": 11.601}, "sites": [["Mg", "4a", 0, 0, 0], ["Mg", "4c", 0.25, 0.25, 0.25], ["B", "16k", 0.1514, 0.1145, 0.1156], ["H", "16k", 0.0851, 0.177, 0.1795], ["H", "16k", 0.1234, 0.1424, 0.0172], ["H", "16k", 0.1247, 0.0143, 0.141], ["H", "16k", 0.2269, 0.1245, 0.3753]], "relaxed_in": "r²SCAN", "starting_structure": "a calculated one from the Open Quantum Materials Database"}, "values": {"filled_shells": {"B 2p": {"electrons_per_atom": 2.9, "centre_eV": -1.0, "lower_mark_eV": -2.1, "upper_mark_eV": -0.3}, "H 1s": {"electrons_per_atom": 1.0, "centre_eV": -2.16, "lower_mark_eV": -6.6, "upper_mark_eV": -0.3}}, "shares_within_0.3_eV_of_the_valence_band_top_percent": {"H 1s": 50, "B 2p": 49, "the rest": 1}, "shares_within_0.3_eV_of_the_conduction_band_bottom_percent": {"H 1s": 22, "B 2p": 3, "the rest": 75}, "shares_of_the_highest_filled_state_percent": {"H 1s": 50, "B 2p": 49, "the rest": 1}, "shares_of_the_lowest_empty_state_percent": {"H 1s": 24, "B 2p": 2, "the rest": 74}}, "ground_state": {"method": "r²SCAN", "program": "our DFT code", "energy_above_hull_meV_per_atom": 0, "magnetic_order": "none"}, "notes_on_the_results": {"notes": ["The rest of the states lies in shells that aren't named, such as most elements' outer s, or in no orbital, as between the atoms. At the conduction-band bottom it is so large that the named shells are a poor description. Most metals' empty p shells aren't projected on, so their neighbours' counts and shares take in part of that weight.", "The remaining notes are on the crystal's structure and ground state.", "The crystal's structure is within 0.1 Å of space group I-4m2."]}, "run_times": {"this_property": ["Our DFT code, r²SCAN single point with density of states (22 atoms, 5×5×5 k-mesh, 10×10×10 k-mesh for the density of states): 49 s on 16 vCPUs (Intel Xeon)."]}}